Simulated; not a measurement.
{"material": "K₀.₅Ag₀.₅TaO₃/Ca₀.₅Pb₀.₅SnO₃ on Ca₀.₅Pb₀.₅SnO₃(001)", "family": "junctions of perovskite oxides", "design": {"substrate": "Ca0.5Pb0.5SnO3", "face": "001", "first": "K0.5Ag0.5TaO3", "second": "Ca0.5Pb0.5SnO3"}, "junction": "K₀.₅Ag₀.₅TaO₃/Ca₀.₅Pb₀.₅SnO₃ on Ca₀.₅Pb₀.₅SnO₃(001)", "structure": "perovskite", "substrate": "Ca₀.₅Pb₀.₅SnO₃", "face": "(001)", "method": {"program": "dft", "version": "0.2.0 for most permittivities and relaxations of superlattices", "settings": "PAW at 520 eV. Each layer is relaxed in r²SCAN as a strained bulk crystal. Its band edges are those of a dielectric-dependent hybrid, which is PBE0 with its share of exact exchange set once to the inverse of the layer's electronic permittivity in r²SCAN. r²SCAN adds the shifts from a finer k-mesh and from spin–orbit coupling. The potentials at the atoms of an r²SCAN superlattice line up the two layers, whose middles are held while the interfaces relax, and the barriers are the mean of its two interfaces'."}, "check_against_measurements": {"summary": "The barrier for holes was compared with five measured junctions (Schafranek et al., 2011; Treske et al., 2015; Baniecki et al., 2017; Kim et al., 2019; Hoffmann et al., 2026), which are too few for a verdict. Two of the five are photoemission values that their authors think 0.3 and 0.4 eV too small, and two more junctions were left out since laboratories disagree. Its mean error was 0.58 eV in a value, more than the measured values' mean size of 0.34 eV, and 0.43 eV in a change between two junctions, which beats predicting no change (0.73 eV) only through one of the five. Two barriers calculated as 1.1 eV were measured as 0.16 and 0.30 eV, and one calculated as −0.54 eV as 0.15 eV. HSE06, which hadn't been chosen beforehand, did better on the same five, with 0.37 eV in a value and 0.16 eV in a change. The barrier for electrons did worse than predicting no change, with a mean error of 1.2 eV on six junctions, whose values were derived from valence offsets and gaps, or from tunnelling fits that their authors call underestimates (Kim et al., 2017 and 2019; Cho et al., 2021). Alloys and the gaps are unchecked.", "properties": {"barrier for holes": {"bar": "missed, with too few cases, an error in a change of 0.43 eV, against a bar of 0.35 and 0.73 for predicting no change, and an error in a value of 0.58 eV, against a bar of 0.17", "least_change_taken_as_resolved": "0.75 eV"}}, "failed": {"barrier for electrons": "an error in a change of 0.83 eV, against a bar of 0.13 and 0.27 for predicting no change"}}, "warnings": "An alloy is one small ordered cell, the interfaces are undoped, and the atoms don't vibrate. Whether a layer could be grown, or would relax its strain, separate or take another structure, is untested. Each bulk layer keeps a centre of inversion, so a ferroelectric is calculated unpolarised. The superlattice's free planes can polarise. In five junctions with a titanate, barring their moves in the plane changed the r²SCAN line-up by up to 0.05 eV. Relaxed in the DFT code's r²SCAN, eleven alloys' lattice constants lay from 0.1% below to 0.8% above the interpolated ones, so an alloy's strains can be out by that much. Two B cations in equal amounts are in rock-salt order, whose gap may be far from a random alloy's. The layers share an AO plane at one interface and a BO₂ plane at the other, and the barriers are the mean of the two. Those planes leave no charge even where the cations' valences differ, so any electron gas is left out.", "definitions": "The barrier for electrons is the second layer's conduction edge less the first's, and that for holes is the first's valence edge less the second's. Of the four methods, the last is the result, and the only one that the check against measurements speaks of. The substrate only sets the lattice in the plane. Strain is positive under tension, against a lattice that in an alloy is interpolated linearly between calculated ones.", "barriers_from_the_first_layer_into_the_second_eV": {"r²SCAN": {"electrons": 0.229, "holes": -0.491}, "HSE06": {"electrons": 0.1, "holes": -0.672}, "dielectric-dependent hybrid": {"electrons": 0.143, "holes": -0.503}, "that hybrid with spin–orbit coupling": {"electrons": 0.277, "holes": -0.503}}, "calculated_alignment": "staggered (type II)", "layers": [{"material": "K₀.₅Ag₀.₅TaO₃", "is_an_ordered_model_of_an_alloy": true, "strains_along_the_cell_vectors_in_the_plane_percent": [1.39, 1.39], "principal_strains_in_the_plane_percent": [1.39, 1.39], "strain_along_the_growth_percent": -0.02, "mean_bonds_A": {"Ta–O": 1.997}, "mean_B_O_B_angles_degrees": {"in the plane": 179.9, "across the plane": 180.0}, "electronic_permittivity_r2scan": 5.34, "share_of_exact_exchange": 0.187, "orbitals_of_the_edges_r2scan": {"valence": {"O 2p": 0.841, "Ag 4d": 0.158}, "conduction": {"Ta 5d": 0.98, "Ag 4d": 0.019}}, "gap_eV": {"r²SCAN": 2.553, "HSE06": 3.52, "dielectric-dependent hybrid": 3.72, "that hybrid with spin–orbit coupling": 3.566}, "structure_before_relaxing_A": {"symbols": ["O", "O", "O", "O", "O", "O", "O", "O", "O", "O", "O", "O", "Ta", "Ta", "Ta", "Ta", "K", "Ag", "K", "Ag"], "cell": [[5.676, 0.0, 0.0], [0.0, 5.676, 0.0], [0.0, 0.0, 7.851542]], "positions": [[1.2771, 1.5609, -0.196283], [4.1151, 1.2771, 0.196283], [1.5609, 4.3989, -0.196283], [4.3989, 4.1151, 0.196283], [0.283808, 0.0, 1.962885], [2.554192, 2.838, 1.962885], [1.2771, 1.5609, 4.122054], [4.1151, 1.2771, 3.729488], [1.5609, 4.3989, 4.122054], [4.3989, 4.1151, 3.729488], [-0.283808, 0.0, 5.888656], [3.121808, 2.838, 5.888656], [0.0, 0.0, 0.0], [2.838, 2.838, 0.0], [0.0, 0.0, 3.925771], [2.838, 2.838, 3.925771], [2.838, 0.0, 1.962885], [0.0, 2.838, 1.962885], [2.838, 0.0, 5.888656], [0.0, 2.838, 5.888656]]}, "structure_after_relaxing_A": {"symbols": ["O", "O", "O", "O", "O", "O", "O", "O", "O", "O", "O", "O", "Ta", "Ta", "Ta", "Ta", "K", "Ag", "K", "Ag"], "cell": [[5.676, 0.0, 0.0], [0.0, 5.676, 0.0], [0.0, 0.0, 7.915441]], "positions": [[1.419666, 1.418313, 7.916041], [4.256951, 1.418933, -0.000784], [1.419049, 4.257067, 7.916225], [4.256334, 4.257687, -0.0006], [-0.000499, -0.000107, 1.97886], [2.838491, 2.837877, 1.97886], [1.419666, 1.418313, 3.957121], [4.256951, 1.418933, 3.958505], [1.419049, 4.257067, 3.956937], [4.256334, 4.257687, 3.95832], [5.676499, 0.000107, 5.936581], [2.837509, 2.838123, 5.936581], [0.0, -0.0, 0.0], [2.838, 2.838, 0.0], [0.0, -0.0, 3.957721], [2.838, 2.838, 3.957721], [2.838271, -0.000323, 1.97886], [-3e-05, 2.838391, 1.97886], [2.837729, 0.000323, 5.936581], [3e-05, 2.837609, 5.936581]]}}, {"material": "Ca₀.₅Pb₀.₅SnO₃", "is_an_ordered_model_of_an_alloy": true, "strains_along_the_cell_vectors_in_the_plane_percent": [0.0, 0.0], "principal_strains_in_the_plane_percent": [0.0, 0.0], "strain_along_the_growth_percent": 0.05, "mean_bonds_A": {"Sn–O": 2.066}, "mean_B_O_B_angles_degrees": {"in the plane": 153.0, "across the plane": 151.9}, "electronic_permittivity_r2scan": 4.71, "share_of_exact_exchange": 0.212, "orbitals_of_the_edges_r2scan": {"valence": {"O 2s": 0.008, "O 2p": 0.685, "Sn 5p": 0.012, "Pb 6s": 0.292}, "conduction": {"O 2s": 0.141, "O 2p": 0.279, "Sn 5s": 0.499, "Ca 4s": 0.023, "Pb 6s": 0.051}}, "gap_eV": {"r²SCAN": 2.291, "HSE06": 2.948, "dielectric-dependent hybrid": 3.36, "that hybrid with spin–orbit coupling": 3.34}, "structure_before_relaxing_A": {"symbols": ["O", "O", "O", "O", "O", "O", "O", "O", "O", "O", "O", "O", "Sn", "Sn", "Sn", "Sn", "Ca", "Pb", "Ca", "Pb"], "cell": [[5.676, 0.0, 0.0], [0.0, 5.676, 0.0], [0.0, 0.0, 8.027]], "positions": [[1.2771, 1.5609, -0.200677], [4.1151, 1.2771, 0.200677], [1.5609, 4.3989, -0.200677], [4.3989, 4.1151, 0.200677], [0.283797, 0.0, 2.00675], [2.554203, 2.838, 2.00675], [1.2771, 1.5609, 4.214177], [4.1151, 1.2771, 3.812823], [1.5609, 4.3989, 4.214177], [4.3989, 4.1151, 3.812823], [-0.283797, 0.0, 6.02025], [3.121797, 2.838, 6.02025], [0.0, 0.0, 0.0], [2.838, 2.838, 0.0], [0.0, 0.0, 4.0135], [2.838, 2.838, 4.0135], [2.838, 0.0, 2.00675], [0.0, 2.838, 2.00675], [2.838, 0.0, 6.02025], [0.0, 2.838, 6.02025]]}, "structure_after_relaxing_A": {"symbols": ["O", "O", "O", "O", "O", "O", "O", "O", "O", "O", "O", "O", "Sn", "Sn", "Sn", "Sn", "Ca", "Pb", "Ca", "Pb"], "cell": [[5.676, 0.0, 0.0], [0.0, 5.676, 0.0], [0.0, 0.0, 8.030872]], "positions": [[1.2339, 1.597333, 7.680123], [3.994058, 1.16583, 0.384128], [1.681942, 4.51017, 7.646745], [4.4421, 4.078667, 0.350749], [0.536506, 0.011333, 2.007718], [2.423896, 3.055433, 2.007718], [1.2339, 1.597333, 4.366185], [3.994058, 1.16583, 3.631309], [1.681942, 4.51017, 4.399564], [4.4421, 4.078667, 3.664687], [5.139494, -0.011333, 6.023154], [3.252104, 2.620567, 6.023154], [-0.0, 0.0, 0.0], [2.838, 2.838, 0.0], [-0.0, 0.0, 4.015436], [2.838, 2.838, 4.015436], [2.892723, -0.226021, 2.007718], [-0.057295, 2.709445, 2.007718], [2.783277, 0.226021, 6.023154], [0.057295, 2.966555, 6.023154]]}}], "superlattice": {"thicknesses_A": {"Ca₀.₅Pb₀.₅SnO₃": 22.1, "K₀.₅Ag₀.₅TaO₃": 25.7}, "atoms_held": [1, 3, 6, 8, 11, 14, 17, 20, 23, 26, 29, 31, 34, 36, 39, 42, 45, 48, 51, 53, 56, 59, 63, 66, 70, 73, 76, 79, 82, 85, 89, 92, 95, 98, 102, 105, 108, 111, 115, 118], "structure_before_relaxing_A": {"symbols": ["O", "O", "O", "O", "O", "O", "O", "O", "O", "O", "O", "O", "O", "O", "O", "O", "O", "O", "O", "O", "O", "O", "O", "O", "O", "O", "O", "O", "O", "O", "O", "O", "O", "Sn", "Sn", "Sn", "Sn", "Sn", "Sn", "Sn", "Sn", "Sn", "Sn", "Sn", "Ca", "Ca", "Ca", "Pb", "Pb", "Pb", "Ca", "Ca", "Pb", "Pb", "Pb", "O", "O", "O", "O", "O", "O", "O", "O", "O", "O", "O", "O", "O", "O", "O", "O", "O", "O", "O", "O", "O", "O", "O", "O", "O", "O", "O", "O", "O", "O", "O", "O", "O", "O", "O", "O", "O", "O", "O", "Ta", "Ta", "Ta", "Ta", "Ta", "Ta", "Ta", "Ta", "Ta", "Ta", "Ta", "Ta", "Ta", "K", "K", "K", "Ag", "Ag", "Ag", "K", "K", "K", "K", "Ag", "Ag", "Ag"], "cell": [[5.676, 0.0, 0.0], [0.0, 5.676, 0.0], [0.0, 0.0, 47.810081]], "positions": [[1.2339, 1.597333, 47.459332], [1.2339, 1.597333, 7.680123], [1.2339, 1.597333, 15.710995], [3.994058, 1.16583, 8.415], [3.994058, 1.16583, 16.445872], [1.681942, 4.51017, 47.425954], [1.681942, 4.51017, 7.646745], [1.681942, 4.51017, 15.677617], [4.4421, 4.078667, 8.381621], [4.4421, 4.078667, 16.412493], [0.536506, 0.011333, 2.007718], [0.536506, 0.011333, 10.03859], [0.536506, 0.011333, 18.069462], [2.423896, 3.055433, 2.007718], [2.423896, 3.055433, 10.03859], [2.423896, 3.055433, 18.069462], [1.2339, 1.597333, 4.366185], [1.2339, 1.597333, 12.397057], [1.2339, 1.597333, 20.427929], [3.994058, 1.16583, 3.631309], [3.994058, 1.16583, 11.662181], [3.994058, 1.16583, 19.693053], [1.681942, 4.51017, 4.399564], [1.681942, 4.51017, 12.430436], [1.681942, 4.51017, 20.461308], [4.4421, 4.078667, 3.664687], [4.4421, 4.078667, 11.695559], [4.4421, 4.078667, 19.726431], [5.139494, 5.664667, 6.023154], [5.139494, 5.664667, 14.054026], [3.252104, 2.620567, 6.023154], [3.252104, 2.620567, 14.054026], [3.252104, 2.620567, 22.084898], [0.0, 0.0, -0.0], [0.0, 0.0, 8.030872], [0.0, 0.0, 16.061744], [2.838, 2.838, 8.030872], [2.838, 2.838, 16.061744], [0.0, 0.0, 4.015436], [0.0, 0.0, 12.046308], [0.0, 0.0, 20.07718], [2.838, 2.838, 4.015436], [2.838, 2.838, 12.046308], [2.838, 2.838, 20.07718], [2.892723, 5.449979, 2.007718], [2.892723, 5.449979, 10.03859], [2.892723, 5.449979, 18.069462], [5.618705, 2.709445, 2.007718], [5.618705, 2.709445, 10.03859], [5.618705, 2.709445, 18.069462], [2.783277, 0.226021, 6.023154], [2.783277, 0.226021, 14.054026], [0.057295, 2.966555, 6.023154], [0.057295, 2.966555, 14.054026], [0.057295, 2.966555, 22.084898], [1.419666, 1.418313, 24.064358], [1.419666, 1.418313, 31.979799], [1.419666, 1.418313, 39.89524], [4.256951, 1.418933, 24.062974], [4.256951, 1.418933, 31.978415], [4.256951, 1.418933, 39.893856], [4.256951, 1.418933, 47.809297], [1.419049, 4.257067, 24.064542], [1.419049, 4.257067, 31.979983], [1.419049, 4.257067, 39.895424], [4.256334, 4.257687, 24.063158], [4.256334, 4.257687, 31.978599], [4.256334, 4.257687, 39.89404], [4.256334, 4.257687, 47.809481], [5.675501, 5.675893, 26.042618], [5.675501, 5.675893, 33.958059], [5.675501, 5.675893, 41.8735], [2.838491, 2.837877, 26.042618], [2.838491, 2.837877, 33.958059], [2.838491, 2.837877, 41.8735], [1.419666, 1.418313, 28.020879], [1.419666, 1.418313, 35.93632], [1.419666, 1.418313, 43.851761], [4.256951, 1.418933, 28.022263], [4.256951, 1.418933, 35.937704], [4.256951, 1.418933, 43.853145], [1.419049, 4.257067, 28.020695], [1.419049, 4.257067, 35.936136], [1.419049, 4.257067, 43.851577], [4.256334, 4.257687, 28.022078], [4.256334, 4.257687, 35.937519], [4.256334, 4.257687, 43.85296], [0.000499, 0.000107, 22.084898], [0.000499, 0.000107, 30.000339], [0.000499, 0.000107, 37.91578], [0.000499, 0.000107, 45.831221], [2.837509, 2.838123, 30.000339], [2.837509, 2.838123, 37.91578], [2.837509, 2.838123, 45.831221], [0.0, 0.0, 24.063758], [0.0, 0.0, 31.979199], [0.0, 0.0, 39.89464], [2.838, 2.838, 24.063758], [2.838, 2.838, 31.979199], [2.838, 2.838, 39.89464], [2.838, 2.838, -0.0], [0.0, 0.0, 28.021479], [0.0, 0.0, 35.93692], [0.0, 0.0, 43.852361], [2.838, 2.838, 28.021479], [2.838, 2.838, 35.93692], [2.838, 2.838, 43.852361], [2.838271, 5.675677, 26.042618], [2.838271, 5.675677, 33.958059], [2.838271, 5.675677, 41.8735], [5.67597, 2.838391, 26.042618], [5.67597, 2.838391, 33.958059], [5.67597, 2.838391, 41.8735], [2.837729, 0.000323, 22.084898], [2.837729, 0.000323, 30.000339], [2.837729, 0.000323, 37.91578], [2.837729, 0.000323, 45.831221], [3e-05, 2.837609, 30.000339], [3e-05, 2.837609, 37.91578], [3e-05, 2.837609, 45.831221]]}, "structure_after_relaxing_A": {"symbols": ["O", "O", "O", "O", "O", "O", "O", "O", "O", "O", "O", "O", "O", "O", "O", "O", "O", "O", "O", "O", "O", "O", "O", "O", "O", "O", "O", "O", "O", "O", "O", "O", "O", "Sn", "Sn", "Sn", "Sn", "Sn", "Sn", "Sn", "Sn", "Sn", "Sn", "Sn", "Ca", "Ca", "Ca", "Pb", "Pb", "Pb", "Ca", "Ca", "Pb", "Pb", "Pb", "O", "O", "O", "O", "O", "O", "O", "O", "O", "O", "O", "O", "O", "O", "O", "O", "O", "O", "O", "O", "O", "O", "O", "O", "O", "O", "O", "O", "O", "O", "O", "O", "O", "O", "O", "O", "O", "O", "O", "Ta", "Ta", "Ta", "Ta", "Ta", "Ta", "Ta", "Ta", "Ta", "Ta", "Ta", "Ta", "Ta", "K", "K", "K", "Ag", "Ag", "Ag", "K", "K", "K", "K", "Ag", "Ag", "Ag"], "cell": [[5.676, 0.0, 0.0], [0.0, 5.676, 0.0], [0.0, 0.0, 47.810081]], "positions": [[1.247816, 1.653078, 47.597845], [1.2339, 1.597333, 7.680123], [1.221087, 1.610053, 15.722685], [3.994058, 1.16583, 8.415], [3.976214, 1.151743, 16.424568], [1.610522, 4.406482, 47.740957], [1.681942, 4.51017, 7.646745], [1.684483, 4.518303, 15.683866], [4.4421, 4.078667, 8.381621], [4.437304, 4.083283, 16.397128], [0.482347, 0.073221, 2.017481], [0.536506, 0.011333, 10.03859], [0.504211, -0.000225, 18.047767], [2.506512, 2.948443, 1.984563], [2.423896, 3.055433, 10.03859], [2.456096, 3.047334, 18.052016], [1.221904, 1.603454, 4.366201], [1.2339, 1.597333, 12.397057], [1.164091, 1.625285, 20.281562], [3.985473, 1.167115, 3.630627], [3.994058, 1.16583, 11.662181], [4.000931, 1.157838, 19.697706], [1.678065, 4.51922, 4.348707], [1.681942, 4.51017, 12.430436], [1.499658, 4.334237, 20.347614], [4.423573, 4.085824, 3.657993], [4.4421, 4.078667, 11.695559], [4.406491, 4.063862, 19.869281], [5.135777, 5.669942, 6.024707], [5.139494, 5.664667, 14.054026], [3.246425, 2.624894, 6.020947], [3.252104, 2.620567, 14.054026], [2.992394, 2.782658, 22.140987], [-0.005632, 0.002, 0.00914], [0.0, 0.0, 8.030872], [-0.010932, 0.003427, 16.049741], [2.838, 2.838, 8.030872], [2.84646, 2.836909, 16.053066], [-0.020651, 0.006185, 4.018205], [0.0, 0.0, 12.046308], [-0.005807, -0.002482, 20.051955], [2.832467, 2.834827, 4.011825], [2.838, 2.838, 12.046308], [2.821658, 2.790113, 20.066265], [2.855463, 5.457342, 1.993413], [2.892723, 5.449979, 10.03859], [2.871306, 5.445225, 18.025284], [5.603108, 2.729304, 1.958926], [5.618705, 2.709445, 10.03859], [5.660081, 2.731872, 18.098507], [2.773931, 0.223999, 6.010763], [2.783277, 0.226021, 14.054026], [0.050631, 2.96027, 6.020615], [0.057295, 2.966555, 14.054026], [0.120328, 3.012284, 21.99778], [1.4178, 1.410963, 24.037945], [1.419666, 1.418313, 31.979799], [1.42435, 1.430544, 39.867325], [4.269069, 1.429406, 24.206193], [4.256951, 1.418933, 31.978415], [4.262292, 1.435443, 39.908281], [4.03327, 1.292737, 48.138439], [1.412968, 4.238732, 23.995186], [1.419049, 4.257067, 31.979983], [1.425847, 4.26605, 39.881212], [4.251969, 4.255888, 24.174741], [4.256334, 4.257687, 31.978599], [4.25723, 4.270974, 39.921451], [4.310612, 4.155941, 48.122377], [5.739013, 5.615281, 26.067729], [5.675501, 5.675893, 33.958059], [5.747829, 5.706832, 41.870103], [2.735515, 2.842302, 26.066318], [2.838491, 2.837877, 33.958059], [2.788295, 2.825587, 41.87731], [1.416079, 1.409906, 28.061536], [1.419666, 1.418313, 35.93632], [1.446738, 1.431249, 43.938666], [4.25656, 1.41637, 27.997027], [4.256951, 1.418933, 35.937704], [4.273076, 1.405646, 43.784361], [1.415568, 4.251141, 28.082334], [1.419049, 4.257067, 35.936136], [1.468117, 4.260776, 43.910767], [4.246402, 4.250453, 28.013229], [4.256334, 4.257687, 35.937519], [4.29612, 4.23796, 43.739757], [-0.173611, -0.025031, 22.146344], [-0.020911, -0.015269, 30.005882], [0.000499, 0.000107, 37.91578], [-0.137551, -0.06285, 45.801192], [2.857164, 2.826558, 30.008861], [2.837509, 2.838123, 37.91578], [3.098233, 2.855718, 45.844333], [0.003634, 0.108184, 24.092145], [0.0, 0.0, 31.979199], [-0.008916, -0.076422, 39.90533], [2.878459, 2.921617, 24.094839], [2.838, 2.838, 31.979199], [2.816437, 2.76781, 39.888178], [2.778369, 2.844787, -0.032789], [0.002365, 0.105411, 28.034451], [0.0, 0.0, 35.93692], [-0.071797, -0.008904, 43.868306], [2.830952, 2.934365, 28.036655], [2.838, 2.838, 35.93692], [2.781158, 2.837488, 43.836745], [2.831699, 5.722865, 26.073916], [2.838271, 5.675677, 33.958059], [2.820531, 5.658408, 41.870065], [5.688936, 2.94393, 26.111988], [5.67597, 2.838391, 33.958059], [5.630255, 2.789258, 41.863919], [2.837923, 0.048999, 22.089636], [2.838977, 0.024817, 30.013408], [2.837729, 0.000323, 37.91578], [2.826193, 0.026839, 45.812931], [-0.004634, 2.890533, 30.028482], [3e-05, 2.837609, 37.91578], [-0.030691, 2.843778, 45.771286]]}}, "run_times": ["r²SCAN relaxation of a strained layer in the DFT code, 4 runs (20 atoms): 27 to 77 s each on 16 vCPUs (AMD EPYC).", "r²SCAN bands and permittivity of a strained layer in the DFT code, 2 runs (20 atoms): 83 to 114 s each on 16 vCPUs (AMD EPYC, Intel Xeon).", "r²SCAN, HSE06, dielectric-dependent hybrid and spin–orbit levels of a strained layer in the DFT code, 2 runs (20 atoms): 143 to 250 s each on 16 vCPUs (AMD EPYC, Intel Xeon).", "r²SCAN relaxation of the superlattice (120 atoms): 298 s on 16 vCPUs (AMD EPYC)."]}